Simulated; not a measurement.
{"formula": "Ca(HSeO4)2·H2O", "space_group": "P2_1/c", "property": "orbital make-up of the electronic states", "method": {"name": "r²SCAN+rVV10, with Löwdin's projections of the states", "program": "our DFT code", "known_error": "In our tests on 61 crystals, our DFT code and VASP agreed within 0.05 eV on a centre and 1 point on a share nine times in ten, but another choice of orbitals often changes a share by 10 to 60% of itself, and typically moves a centre by 0.1 eV, or by 0.3 for an early metal's d and 0.7 for a metal's p."}, "notes": ["Our DFT code projects the states on free atoms' orbitals, made orthogonal by Löwdin's method, and our own script averages over energy, so counts and shares are approximate.", "A shell's centre is the mean energy of the middle 80% of its filled states, over all its element's atoms, and its marks are the means around their 10% and 90% points. Its count includes its share of the bonds, so a formally empty shell has one too.", "What a shell has below the lowest energy that is counted, as in the 2s bands of N, O and F, is left out, so its count can be short.", "Energies are from the valence-band top, and states are counted down to −12 eV. A shell may have gaps between its marks, so its centre is a mean and needn't be a level. Weight in a distant band can pull a mark far out, and the centre too.", "The shares of the highest filled and the lowest empty state are means over any states that are degenerate with them. Those within 0.3 eV can differ, since a flatter band nearby can outweigh that state.", "The empty d shell of Ca is projected on for the shares, and not for the counts.", "The d shell of Ca is wide enough to take in part of the neighbours' states, so its weight in the filled states can be too high.", "These states are calculated without spin–orbit coupling, which would split Se 4p.", "The remaining notes are on the crystal's structure and ground state.", "The gap in r²SCAN+rVV10 is typically 20 to 30% too narrow, by our tests."], "caution": "Some of these results are doubtful; see the notes after them.", "values": {"filled_shells": {"H 1s": {"electrons_per_atom": 0.4, "centre_eV": -6.52, "lower_mark_eV": -9.5, "upper_mark_eV": -3.6}, "Se 4p": {"electrons_per_atom": 1.4, "centre_eV": -5.32, "lower_mark_eV": -7.2, "upper_mark_eV": -3.2}, "O 2p": {"electrons_per_atom": 4.9, "centre_eV": -2.39, "lower_mark_eV": -6.4, "upper_mark_eV": -0.5}}, "shares_within_0.3_eV_of_the_valence_band_top_percent": {"O 2p": 98, "Ca 3d": 1, "the rest": 1}, "shares_within_0.3_eV_of_the_conduction_band_bottom_percent": {"O 2p": 34, "H 1s": 7, "Ca 3d": 1, "Se 4p": 1, "the rest": 57}, "shares_of_the_highest_filled_state_percent": {"O 2p": 99, "the rest": 1}, "shares_of_the_lowest_empty_state_percent": {"O 2p": 31, "H 1s": 8, "Se 4p": 1, "Ca 3d": 1, "the rest": 60}}, "structure": {"cell": {"a": 5.743, "b": 14.903, "c": 8.072, "beta": 92}, "sites": [["Ca", "4e", 0.2221, 0.1038, 0.0766], ["H", "4e", 0.1471, 0.2003, 0.5001], ["H", "4e", 0.1627, 0.205, 0.6919], ["H", "4e", 0.2586, 0.5086, -0.0361], ["H", "4e", 0.4861, 0.7043, 0.9083], ["Se", "4e", 0.239, 0.5765, 0.2193], ["Se", "4e", 0.2787, 0.6324, 0.7089], ["O", "4e", 0.0041, 0.6358, 0.1824], ["O", "4e", 0.0235, 0.665, 0.6385], ["O", "4e", 0.2041, 0.5259, 0.3972], ["O", "4e", 0.2348, 0.2281, 0.5925], ["O", "4e", 0.2462, 0.0119, 0.5818], ["O", "4e", 0.2743, 0.5258, 0.7596], ["O", "4e", 0.3146, 0.6888, 0.8928], ["O", "4e", 0.4783, 0.6338, 0.2164], ["O", "4e", 0.4962, 0.6589, 0.5971]], "relaxed_in": "r²SCAN+rVV10", "starting_structure": "a measured one from the Crystallography Open Database"}, "ground_state": {"method": "r²SCAN+rVV10", "program": "our DFT code", "energy_above_hull_meV_per_atom": 1, "magnetic_order": "none"}, "notes_on_the_results": {"notes": ["The rest of the states lies in shells that aren't named, such as most elements' outer s, or in no orbital, as between the atoms. At the conduction-band bottom it is so large that the named shells are a poor description. Most metals' empty p shells aren't projected on, so their neighbours' counts and shares take in part of that weight."]}, "run_times": {"this_property": ["Our DFT code, r²SCAN+rVV10 single point with density of states, 2 runs (64 atoms, 45 k-points, 280-point k-mesh for the density of states): 2.7 to 4.3 min each on 16 vCPUs (AMD EPYC).", "Of these, the runs added for the analysis of the shells (methods run: r²SCAN+rVV10) used 69 vCPU-minutes.", "Of these, the runs added for the analysis of the band edges (methods run: r²SCAN+rVV10) used 43 vCPU-minutes.", "A calculation may also rest on runs that weren't added for it."]}}